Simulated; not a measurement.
{"formula": "MnCoAl2", "space_group": "P4/mmm", "property": "optical response and colour of a metal", "method": {"name": "r²SCAN", "program": "dft", "known_error": "In our tests on 21 metals, its reflectance near 633 nm missed the measured one by 4 percentage points in the median, but by 19 to 28 in copper, TiN and AuAl₂, and in an earlier test by 38 in VN."}, "notes": ["The spectrum is that of independent particles, without local fields or spin–orbit coupling. The free electrons' damping isn't calculated, but taken as 0.1 eV. The transitions between bands are smeared by 0.1 eV, and their lifetimes, which would smooth peaks and dips, are left out.", "A reflectance is a flat surface's at normal incidence, and the colour is that of its mirror reflection in daylight. They and ε are means over polarisations. The film is free-standing and has that mean ε, and the sunlight is AM1.5G. The sphere is far smaller than the wavelength, and a value for a range is a mean over photon energy. The dip is the lowest clear local minimum from 390 to 750 nm, and its place is only rough.", "These are the figures of the magnetic order that is given, and can change much with that order. The plasma energy and colour can be far off if the moments are false.", "The lowest plasmon is taken as the first energy at which ε₁ rises through zero with an ε₂ under 2, or under 5 if that zero is sharp. The strongest peak of energy loss can lie far higher. Over 8 eV ε₁ often grazes zero, so the plasmon can be many eV wide, and another zero could have counted. Its energy hasn't been tested against measurement.", "The remaining notes are on the crystal's structure and ground state.", "r²SCAN puts the magnetic metals Cr, Fe and Co too low in energy beside many of their compounds, so one that has been made can seem unstable, most of all where that element is among its competing phases.", "r²SCAN can give a metal moments that are too large, or that the real one lacks, and can choose the wrong order."], "caution": "The crystal's structure or ground state is in some doubt; see the notes after the results.", "structure": {"cell": {"a": 4.021, "c": 3.092}, "sites": [["Mn", "1a", 0, 0, 0], ["Co", "1c", 0.5, 0.5, 0], ["Al", "2e", 0, 0.5, 0.5]], "relaxed_in": "r²SCAN", "starting_structure": "a calculated one from the Alexandria database"}, "values": {"unscreened_plasma_energy_of_free_electrons_eV": 4.61, "least_unscreened_plasma_energy_over_polarisations_eV": 4.07, "polarisation_of_plasmon_and_onset": "along c", "lowest_plasmon_eV": 18.9, "interband_onset_eV": null, "reflectance_percent": {"450 nm": 47, "550 nm": 51, "633 nm": 48, "650 nm": 48}, "permittivity_at_633_nm": {"ε1": 6.4, "ε2": 18}, "dip_in_reflectance": {"wavelength_nm": 690, "reflectance_percent": 47}, "interband_ε2": {"0.5 eV": 7.9, "0.75 eV": 9.6, "1 eV": 15, "1.25 eV": 19, "1.5 eV": 19, "2 eV": 18, "3 eV": 13, "5 eV": 8.5}, "colour_CIELAB": {"L*": 76, "a*": -1, "b*": 3, "C*": 3}, "sunlight_absorbed_by_an_opaque_piece_percent": 49, "daylight_through_a_10_nm_film_percent": 25, "width_of_hyperbolic_range_eV": 0.0, "absorption_of_a_small_sphere_in_water_um2_per_um3": {"400 to 700 nm": 15, "700 to 1350 nm": 5.8}, "mean_interband_ε2_from_800_to_2500_nm": 14}, "ground_state": {"method": "r²SCAN", "program": "dft", "energy_above_hull_meV_per_atom": 58, "magnetic_order": "ferrimagnetic"}, "notes_on_the_results": {"notes": ["The free electrons' plasma energy is 4.61 eV (4.1 across c and 5.5 along c). The plasmon is given for light polarised along c, where the crystal conducts best. That polarisation's ε₁ first rises through zero at 1.63 eV, but with an ε₂ of 17 that is too damped to count as a plasmon. The lowest zero that is sharp, or has little loss, is the plasmon at 18.90 eV.", "Up to 8 eV, the mean ε₂ of the transitions between bands has local peaks of 19 at 1.4 eV and 11 at 5.6 eV. For light polarised along c, the ε₂ of the transitions between bands is already over 1 at 0.3 eV, the lowest energy that is looked at, so no onset is given. A clear window, in which it stays under 1 just above the plasmon, is looked for only where the plasmon lies under 5 eV.", "The absorption of a small sphere of it in water has no strong, clear peak between 0.5 and 5 eV, but rises to 40 μm² per μm³ by 5 eV. The sphere's plasmon needs ε₁ near −3.5 and a small ε₂.", "From 0.84 eV to 1.63 eV, ε₁ is negative for one polarisation and positive for another, and that is the widest of several such stretches. But to count as hyperbolic it has to be larger in size than ε₂ in both, and no such range is 0.05 eV wide. Within that stretch it comes nearest at 0.89 eV, where ε is 3.4 + 12i across c and −7.2 + 23i along c.", "The remaining notes are on the crystal's structure and ground state.", "Another structure of this formula, one from the Materials Project in space group P4/mmm too but with its atoms arranged differently, lies 37 meV per atom below the crystal."]}, "run_times": {"this_property": ["r²SCAN single point with independent-particle optics (4 atoms, 4,032 k-points, 27 empty bands, spin-polarised): 10 min on 4 vCPUs (AMD EPYC)."]}}